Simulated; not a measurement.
{"formula": "Cu", "space_group": "P6/mmm", "property": "relaxed structure and formation energy", "method": {"name": "r²SCAN", "program": "dft", "known_error": "On elements in our tests, it missed measured volumes by 1.5% on average. Its competing phases and elements may have used any of our builds. Put on one zero, their energies agreed within 0.13 meV per atom in nine of ten, but about one magnetic run in fifty ended in another state."}, "notes": ["A learned potential took the relaxation's first steps, and DFT finished it. No distortion of lower symmetry was looked for, except any that an order of spins or orbitals brings, so the crystal may be unstable against one.", "The hull is built from a list of measured and predicted phases of these elements, in the same method. Most of those were relaxed by a learned potential and then loosely by DFT, which in a few left the potential's cell as it was.", "In our tests the cohesive energies of 22 transition metals missed by 0.4 eV per atom on average, and a compound carries its elements' errors in proportion.", "The states at the Fermi level are averaged over about 0.1 eV.", "A label such as Cu1 counts that element's sites, in the structure's order.", "The formation energy is relative to fcc Cu."], "structure": {"cell": {"a": 4.066, "c": 2.439}, "sites": [["Cu", "1a", 0, 0, 0], ["Cu", "2d", "1/3", "2/3", 0.5]], "relaxed_in": "r²SCAN", "before_relaxation": {"source": "a calculated one from the Open Quantum Materials Database", "space_group": "P6/mmm", "cell": {"a": 4.104, "c": 2.459}, "sites": [["Cu", "1a", 0, 0, 0], ["Cu", "2d", "1/3", "2/3", 0.5]]}}, "values": {"formation_energy_eV_per_atom": 0.082, "energy_above_hull_meV_per_atom": 83, "cohesive_energy_eV_per_atom": 3.81, "band_gap_eV": 0.0, "states_at_fermi_level_per_eV_per_atom": 0.29, "unenhanced_sommerfeld_coefficient_mJ_per_K2_per_mol_of_atoms": 0.68, "density_g_per_cm3": 9.07, "volume_Å3_per_atom": 11.64, "magnetic_order": "none", "dimensions_of_bonding": 3, "is_polar": false, "nearest_neighbours_Å": {"Cu–Cu": 2.35}, "neighbours": {"Cu1": "14 Cu (2 at 2.44 and 12 at 2.65 Å)", "Cu2": "11 Cu (3 at 2.35, 2 at 2.44 and 6 at 2.65 Å)"}}, "measured": ["Measured on Cu (Fm-3m): Sommerfeld coefficient 0.669 mJ/(K²·mol of atoms) (rough value, low-temperature heat capacity).", "Measured on Cu (fcc, Fm-3m): Sommerfeld coefficient 0.695 mJ/(K²·mol of atoms).", "Measured on Cu (Fm-3m): Sommerfeld coefficient 0.7 mJ/(K²·mol of atoms) (ac calorimetry).", "Measured on Cu (Fm-3m): band gap 0 eV (a metal, no gap).", "Measured on Cu (phase not stated): band gap 0 eV (a metal, no gap).", "Measured on Cu (Fm-3m): cohesive energy 340 kJ/mol (heat of atomisation).", "Measured on Cu (Fm-3m): cohesive energy 80.4 kcal/mol (bulk).", "Measured on Cu (fcc, Fm-3m): density 8.93 g/cm³.", "Measured on Cu (phase not stated): density 8.96 g/cm³ (cubic).", "Measured on Cu (fcc, Fm-3m): density 8890 kg/m³.", "Measured on Cu (Fm-3m): volume 11.79 Å³/atom (293 K, diffraction).", "Measured on Cu (Fm-3m): volume 11.81 Å³/atom (diffraction)."], "notes_on_the_results": {"notes": ["The crystal lies 83 meV per atom above another structure of this formula, a measured one (COD 9013014) in space group Fm-3m. That structure has a formation energy of 0.000 eV per atom and 11.5 Å³ per atom, and is listed with 1 atom in its primitive cell. On its own mesh of k-points, that structure's gap is zero in r²SCAN.", "No lower state came from starting with parallel spins."]}, "run_times": {"relaxation_and_ground_state": ["The learned potential PET-MAD, first guess at the structure, which DFT may not use (3 atoms): 9 s on 4 vCPUs (AMD EPYC).", "r²SCAN single point, 3 runs (3 atoms): from 4 s (1,134 k-points, light settings) to 7 s (1,134 k-points, spin-polarised, light settings) on 4 vCPUs (Intel Xeon), summing to 16 s.", "r²SCAN relaxation, 2 runs (3 atoms): 6 s (1,215 k-points, 7 steps) and 15 s (6,912 k-points, 5 steps) on 4 vCPUs (Intel Xeon).", "r²SCAN single point with band energies (3 atoms, 1,600 k-points, bands at 438 k-points): 7 s on 4 vCPUs (Intel Xeon).", "Together these used 3.5 vCPU-minutes."]}}